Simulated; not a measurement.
{"what": "The least recoil energy that knocks OH off a surface, as in sputtering and in the ion step of plasma atomic layer etching", "surface": "bare monoclinic HfO₂(-111), then modified (added HBr: 1 in the cell, or 0.8 per nm²)", "kick": "It's given to the group OH, led by its O, along the outward normal. All its atoms get the same velocity, whereas a real collision usually hits one. Of a recoil of the O alone, only 94% would be the motion of the group as a whole, so its threshold could be quite different.", "series": "Other records change the material, its ending, the modifier, its coverage, the kicked atoms or the angle.", "method": "Born–Oppenheimer molecular dynamics in plane-wave PAW DFT, with r²SCAN in VASP, a cutoff of 400 eV and no dipole correction. It has Γ alone, Gaussian smearing of 0.08 eV, whose free energy it follows, and the PAW files Br, H, Hf_pv and O.", "search": "The kicked atoms are given one common velocity, and the rest start still, at 0 K. Velocity Verlet moves them on VASP's forces, with no thermostat and a time step that keeps each move under about 0.1 Å. As bonds stretch, the electrons are solved again from spin-polarised starts, and a lower state is taken. A trial near the threshold then goes back to about where that state became the lower. The energy that it still gains is added to the outward motion of the kicked atoms and their ligands. A trial ends once the leading atom has turned back, or has come clear, with whatever it carries, by 2.5 Å more than the covalent radii's sum and at least 4 Å, or by 0.8 Å less once it's over the whole slab and pulled by under 0.2 eV/Å. One that does neither in 1.6 ps or 700 steps, or that nears the slab's next image, counts as not leaving. One that is clear counts as leaving if it has energy to spare. That is its kinetic energy along the normal, less the binding that remains and the numerical drift of the total energy, of which a hot molecule, or one with atoms that weren't kicked, is charged only its rise's share. The binding comes from the slab and the fragment calculated apart, each neutral and as it stands. Kicks are tried until one that takes it off and one that doesn't lie within 6%. That assumes that a stronger kick never does less, which can fail where the atom runs into others or can take them with it. Where that seemed likely, a weaker kick was tried too.", "limits": "This is one site and one direction, and counts only the first flight. What leaves is taken to be neutral, and the electrons stay in their lowest state that was found. Their total spin is free to change, which a real flight may be too quick for, and would then cost more. There are no vibrations, which would spread the threshold, and no spin–orbit coupling, which would lower it for a heavy open-shell atom. It isn't the ion energy at which sputtering begins, since an ion passes on only part of its energy, and that has to be turned outwards.", "check_against_measurements": "Three thresholds in r²SCAN were checked against electron-beam damage. A threshold's largest part is the energy to free an atom, which was checked by 24 elements' cohesive energies, without zero-point or spin–orbit terms. In r²SCAN those are a mean of 0.36 eV (6%) off, and the differences between elements 0.51 eV (25%), of which 94% have the right sign. The three thresholds meet the marks that were set beforehand, and those differences miss theirs, of 20%. Neither check has a surface of this sort, so it's unchecked.", "slab": "Hf₃₆BrHO₇₂, over 131 Å². The slab was cut from the bulk crystal, with 3 trilayers, of which the lowest is held. Its back is bare and relaxed. The modified layer is the lowest, in r²SCAN+rVV10 in our DFT code, of those that learned potentials proposed after 4,821 trial structures. A plasma leaves a layer that is less ordered, and often thicker. Its lattice is r²SCAN+rVV10's, from our DFT code. Its free atoms were relaxed in r²SCAN in VASP, to a largest force of 0.02 eV/Å.", "threshold_in_r²SCAN": {"eV": 7.3, "between_eV": [7.135, 7.527], "found": "where the spare energy vanishes, by interpolation", "the_O_leaves_just_above_it_as": "OH", "ratio_to_the_frozen_removal_energy": 1.13}, "the_kicked_atoms": {"about": "In r²SCAN, before the kick. Bonds are judged by distance, up to 1.25 times the covalent radii's sum, but none is counted between a compound's cations, and only one for an H on a non-metal. Bader's charges scatter by about 0.1 e between like atoms.", "kicked_mass_Da": 17.0, "depth_of_the_O_under_the_highest_atom_Å": 1.11, "bonds_to_the_rest_Å": {"O–Hf": [2.14, 2.17]}, "bonds_within_the_group_Å": {"O–H": [0.97]}, "Bader_charges_e": {"the_kicked_O": -1.32, "the_whole_group": -0.67, "mean_of_the_atoms_that_hold_it": {"Hf": 2.63}}, "the_slab's_gap_on_these_k_points_eV": 4.41}, "frozen_removal_energy": {"about": "The energy to take the kicked atoms far away with every atom frozen, theirs and the slab's, as single points on the r²SCAN structure. The slab and the free atoms are each neutral, and each the lowest that a few starting spins led to. The other methods start from r²SCAN's electronic states, and only rVV10 has long-range dispersion. Nothing relaxes, so it's more than a desorption energy.", "eV": {"r²SCAN": 6.45, "r²SCAN+rVV10": 6.56, "PBEsol": 6.7, "RPBE": 5.83, "HSE06": 6.3}, "the_methods": "agree that it costs energy", "spread_eV": 0.86, "spread_%_of_r²SCAN's": 13.4, "moments_in_r²SCAN_μB": {"free OH": 1, "the slab that is left": 1.0}}, "trials_in_r²SCAN": [{"kick_eV": 7.135, "outcome": "OH comes clear, but would fall back", "after_fs": 100, "steps_calculated": 72, "highest_rise_of_the_group's_centre_Å": 3.87, "kinetic_energy_along_the_normal_eV": 0.28, "binding_that_remains_eV": 0.4, "spare_eV": -0.19, "gained_by_changes_of_spin_state_eV": 0.01, "drift_of_the_total_energy_%_of_the_kick": 1.0}, {"kick_eV": 7.527, "outcome": "OH leaves", "after_fs": 79, "steps_calculated": 60, "highest_rise_of_the_group's_centre_Å": 3.81, "kinetic_energy_along_the_normal_eV": 0.73, "binding_that_remains_eV": 0.4, "spare_eV": 0.26, "gained_by_changes_of_spin_state_eV": 0.01, "drift_of_the_total_energy_%_of_the_kick": 1.0}, {"kick_eV": 9.323, "outcome": "OH leaves", "after_fs": 55, "steps_calculated": 45, "highest_rise_of_the_group's_centre_Å": 3.85, "kinetic_energy_along_the_normal_eV": 2.67, "binding_that_remains_eV": 0.3, "spare_eV": 2.29, "gained_by_changes_of_spin_state_eV": 0.02, "drift_of_the_total_energy_%_of_the_kick": 0.9}], "the_slowest_flight_that_left": {"about": "In r²SCAN, after the kick of 7.527 eV. The rise, the kinetic energy and the pull are along the normal, for the centre of mass of the kicked atoms with any ligands that hung on them, less any that have broken away. Their moment is that within the PAW spheres, which hold only part of it.", "columns": ["fs", "rise_Å", "kinetic_energy_eV", "the_cell's_potential_energy_eV", "pull_back_eV_per_Å", "moment_μB"], "rows": [[5.97, 0.54, 6.38, 1.15, 3.45, 0.0], [12.69, 1.06, 4.51, 2.89, 3.41, 0.0], [20.54, 1.57, 3.0, 4.15, 2.51, 0.0], [29.46, 2.04, 2.0, 5.14, 1.76, 0.0], [41.46, 2.56, 1.38, 5.78, 0.87, 0.43], [54.62, 3.04, 1.03, 6.0, 0.56, 0.5], [69.89, 3.53, 0.81, 6.22, 0.37, 0.53]], "hardest_pull_eV_per_Å": 3.66, "at_a_rise_of_Å": 0.71, "as_OH_comes_clear": {"angle_from_the_normal_deg": 30, "kinetic_energy_of_its_sideways_motion_eV": 0.23, "kinetic_energy_of_its_rotation_and_vibration_eV": 0.07, "kinetic_energy_of_the_slab_eV": 0.22, "largest_move_of_an_atom_of_the_slab_Å": 0.18}}, "tests_of_the_method": {"The frozen removal energy in r²SCAN on a shifted 2×2 mesh": {"eV": 6.46, "difference_eV": 0.01, "difference_%": 0.2}}, "structure": {"about": "In Å, with atoms counted from 0.", "cell": [[11.87, 0.0, 0.0], [-4.945, 11.033, 0.0], [0.0, 0.0, 23.9]], "symbols": ["O", "O", "O", "O", "O", "O", "O", "O", "O", "Hf", "Hf", "Hf", "O", "O", "O", "Hf", "Hf", "Hf", "Hf", "Hf", "Hf", "O", "O", "O", "Hf", "Hf", "Hf", "O", "O", "O", "O", "O", "O", "O", "O", "O", "O", "O", "O", "O", "O", "O", "O", "O", "O", "Hf", "Hf", "Hf", "O", "O", "O", "Hf", "Hf", "Hf", "Hf", "Hf", "Hf", "O", "O", "O", "Hf", "Hf", "Hf", "O", "O", "O", "O", "O", "O", "O", "O", "O", "O", "O", "O", "O", "O", "O", "O", "O", "O", "Hf", "Hf", "Hf", "O", "O", "O", "Hf", "Hf", "Hf", "Hf", "Hf", "Hf", "O", "O", "O", "Hf", "Hf", "Hf", "O", "O", "O", "O", "O", "O", "O", "O", "O", "H", "Br"], "positions": [[-3.286, 10.529, 2.0], [2.319, 6.852, 2.0], [7.924, 3.174, 2.0], [4.985, 4.093, 2.448], [10.59, 0.416, 2.448], [-0.62, 7.771, 2.448], [4.385, 0.5, 2.553], [5.045, 7.855, 2.553], [-1.22, 4.177, 2.553], [-1.768, 9.662, 2.904], [3.837, 5.984, 2.904], [9.442, 2.306, 2.904], [2.559, 4.306, 2.949], [8.164, 0.628, 2.949], [-3.046, 7.983, 2.949], [3.79, 2.556, 3.16], [4.451, 9.911, 3.16], [-1.815, 6.234, 3.16], [0.645, 3.773, 3.445], [6.25, 0.095, 3.445], [6.91, 7.45, 3.445], [1.771, 1.988, 3.136], [2.431, 9.343, 3.136], [8.036, 5.665, 3.136], [0.579, 0.316, 3.425], [1.239, 7.671, 3.425], [6.844, 3.994, 3.425], [5.826, 2.098, 3.943], [6.486, 9.454, 3.943], [0.221, 5.776, 3.943], [0.09, 9.564, 4.154], [5.695, 5.886, 4.154], [-0.571, 2.208, 4.154], [-2.697, 10.416, 4.492], [2.908, 6.738, 4.492], [8.513, 3.06, 4.492], [3.734, 2.9, 5.128], [4.399, 10.244, 5.123], [-1.863, 6.582, 5.115], [1.035, 3.854, 5.491], [6.638, 0.172, 5.492], [7.293, 7.54, 5.489], [0.229, 0.268, 5.722], [0.888, 7.625, 5.729], [6.491, 3.948, 5.73], [5.479, 2.035, 6.018], [6.143, 9.376, 6.023], [-0.103, 5.698, 6.03], [4.218, 0.429, 6.183], [4.873, 7.784, 6.2], [-1.385, 4.106, 6.172], [0.366, 9.598, 6.27], [5.978, 5.928, 6.279], [-0.285, 2.245, 6.261], [-2.671, 10.905, 6.479], [2.931, 7.176, 6.487], [8.546, 3.55, 6.488], [-1.558, 9.031, 6.584], [4.046, 5.348, 6.563], [9.644, 1.675, 6.558], [2.755, 3.774, 6.761], [8.383, 0.098, 6.715], [-2.837, 7.432, 6.716], [1.765, 1.845, 7.036], [2.437, 9.176, 7.041], [8.027, 5.525, 7.026], [1.628, 5.601, 7.266], [7.224, 1.925, 7.254], [-3.984, 9.288, 7.261], [4.508, 2.88, 7.627], [5.186, 10.256, 7.616], [-1.14, 6.523, 7.592], [0.452, 10.139, 8.28], [6.031, 6.436, 8.282], [-0.262, 2.731, 8.259], [-2.346, 10.924, 8.584], [3.231, 7.256, 8.627], [8.839, 3.564, 8.587], [2.408, 3.707, 8.848], [8.033, 0.0, 8.791], [-3.152, 7.383, 8.817], [1.4, 1.831, 9.333], [2.172, 9.07, 9.194], [7.681, 5.466, 9.327], [0.249, 0.134, 9.575], [0.81, 7.549, 9.318], [6.519, 3.768, 9.598], [2.034, 5.718, 9.447], [7.621, 1.995, 9.299], [-3.6, 9.366, 9.306], [4.501, 3.219, 9.582], [5.156, 10.604, 9.575], [-1.129, 6.904, 9.54], [5.73, 1.423, 9.857], [6.388, 8.852, 9.856], [0.081, 5.188, 9.759], [-0.6, 10.863, 9.777], [5.092, 7.136, 9.902], [-1.192, 3.51, 9.831], [-1.709, 9.019, 10.207], [4.057, 5.195, 10.016], [9.486, 1.602, 10.176], [3.278, 1.665, 10.272], [3.965, 9.086, 10.231], [-2.333, 5.362, 10.279], [0.32, 2.639, 10.742], [1.004, 9.9, 10.818], [6.633, 6.285, 10.762], [0.942, 9.258, 11.541], [2.318, 6.788, 11.932]], "held_atoms": [0, 1, 2, 3, 4, 5, 6, 7, 8, 9, 10, 11, 12, 13, 14, 15, 16, 17, 18, 19, 20, 21, 22, 23, 24, 25, 26, 27, 28, 29, 30, 31, 32, 33, 34, 35], "kicked_atoms": [106, 108], "direction_of_the_kick": [0, 0, 1], "moves_of_over_0.2_Å_by_the_end_of_the_trial_at_7.527_eV": {"O 106": [-0.72, 0.7, 3.82], "H 108": [-0.18, 0.8, 3.74]}}, "run_times": ["r²SCAN relaxation in VASP (110 atoms): 963 s on 32 vCPUs (AMD EPYC).", "single point in VASP (r²SCAN), 7 runs (108 to 110 atoms): 134 to 1,676 s each on 32 vCPUs (AMD EPYC, Intel Xeon).", "single points of a free atom or molecule in VASP, in several spin states (r²SCAN), 4 runs (2 atoms): 46 to 55 s each on 16 vCPUs (AMD EPYC).", "a leg of a r²SCAN trajectory in VASP, 8 runs (110 atoms): 1,573 to 4,688 s each on 32 vCPUs (AMD EPYC, Intel Xeon).", "single points in VASP (r²SCAN, r²SCAN+rVV10, PBEsol, RPBE), 2 runs (108 to 110 atoms): 368 to 614 s each on 32 vCPUs (AMD EPYC).", "single points of a free atom or molecule in VASP, in several spin states (r²SCAN, r²SCAN+rVV10, PBEsol, RPBE) (2 atoms): 74 s on 16 vCPUs (AMD EPYC).", "r²SCAN single point in VASP, with Bader's charges by critic2 (110 atoms): 178 s on 32 vCPUs (Intel Xeon).", "single points in VASP (r²SCAN, HSE06), 2 runs (108 to 110 atoms): 777 to 1,803 s each on 32 vCPUs (AMD EPYC, Intel Xeon).", "single points of a free atom or molecule in VASP, in several spin states (r²SCAN, HSE06) (2 atoms): 69 s on 16 vCPUs (Intel Xeon)."]}